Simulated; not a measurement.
{"formula": "ZrTa2N", "space_group": "P4/nmm", "property": "orbital make-up of the electronic states", "method": {"name": "r²SCAN, with Löwdin's projections of the states", "program": "our DFT code", "known_error": "In our tests on 61 crystals, our DFT code and VASP agreed within 0.05 eV on a centre and 1 point on a share nine times in ten, but another choice of orbitals often changes a share by 10 to 60% of itself, and typically moves a centre by 0.1 eV, or by 0.3 for an early metal's d and 0.7 for a metal's p."}, "notes": ["Our DFT code projects the states on free atoms' orbitals, made orthogonal by Löwdin's method, and our own script averages over energy, so counts and shares are approximate.", "A shell's centre is the mean energy of the middle 80% of its filled states, over all its element's atoms, and its marks are the means around their 10% and 90% points. Its count includes its share of the bonds, so a formally empty shell has one too.", "What a shell has below the lowest energy that is counted, as in the 2s bands of N, O and F, is left out, so its count can be short.", "Energies are from the Fermi level, and states are counted down to −12 eV. A shell may have gaps between its marks, so its centre is a mean and needn't be a level. Weight in a distant band can pull a mark far out, and the centre too.", "Densities of states are of both spins, and are converged to about 5%, except beside narrow peaks and in dips. Those at the Fermi level are averaged over about 0.1 eV, so beside a steep edge they take in its tail.", "The rest of the states lies in shells that aren't named, such as most elements' outer s, or in no orbital, as between the atoms. Most metals' empty p shells aren't projected on, so their neighbours' counts and shares take in part of that weight.", "These states are calculated without spin–orbit coupling, which would split Ta 5d."], "values": {"filled_shells": {"Zr 4d": {"electrons_per_atom": 2.6, "centre_eV": -3.33, "lower_mark_eV": -6.3, "upper_mark_eV": -0.4}, "Ta 5d": {"electrons_per_atom": 3.9, "centre_eV": -1.94, "lower_mark_eV": -4.3, "upper_mark_eV": -0.4}, "N 2p": {"electrons_per_atom": 4.1, "centre_eV": -5.37, "lower_mark_eV": -6.6, "upper_mark_eV": -3.6}}, "states_at_the_fermi_level_per_eV_per_atom": 0.62, "mean_states_per_eV_per_atom_in_ranges_from_the_fermi_level": {"−1.5 to 0 eV": 0.8, "−0.3 to 0 eV": 0.69, "0 to 0.3 eV": 0.49, "0 to 1.5 eV": 0.52}, "shares_at_the_fermi_level_percent": {"Ta 5d": 61, "Zr 4d": 23, "N 2p": 3, "the rest": 13}, "states_at_the_fermi_level_per_eV_per_atom_of_its_element": {"Zr 4d": 0.56, "Ta 5d": 0.75, "N 2p": 0.076}}, "structure": {"origin_choice": 2, "cell": {"a": 3.323, "c": 11.156}, "sites": [["Zr", "2c", 0.25, 0.25, 0.0991], ["Ta", "2c", 0.25, 0.25, 0.4263], ["Ta", "2c", 0.25, 0.25, 0.7122], ["N", "2c", 0.25, 0.25, 0.8998]], "relaxed_in": "r²SCAN", "starting_structure": "a calculated one from the Alexandria database"}, "ground_state": {"method": "r²SCAN", "program": "our DFT code", "energy_above_hull_meV_per_atom": 36, "magnetic_order": "none"}, "notes_on_the_results": {"notes": ["Within 1.5 eV of the Fermi level the density of states, per eV and atom and averaged over about 0.1 eV, is highest (1.00) at −1.40 eV. It stays above half of that from −2.12 to +0.13 eV. Within 1.5 eV of the Fermi level it is lowest (0.25) at the upper end of that range."]}, "run_times": {"this_property": ["Our DFT code, r²SCAN single point with density of states (8 atoms, 484 k-points, 2,400-point k-mesh for the density of states): 11 s on 16 vCPUs (AMD EPYC)."]}}